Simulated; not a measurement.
{"formula": "Hf2TiAgC", "space_group": "P4/mmm", "property": "electric field gradients and quadrupole couplings", "method": {"name": "r²SCAN", "program": "dft", "known_error": "In our tests on 74 crystals, 83 quadrupole couplings of various elements lay typically 10% from the measured ones, and within 25% four times in five, though small ones can be far off."}, "notes": ["The gradients are for atoms at rest. Vzz is the tensor's principal value of largest size. A coupling is the size of eQVzz/h, for the isotope's tabulated quadrupole moment Q (Stone, IAEA, INDC(NDS)-0833, 2021).", "Spin–orbit coupling is left out, which can move the gradients at and beside Hf. In our tests it moved some heavy elements' by next to nothing, and Bi's in Bi₂Se₃ by over half."], "caution": "Some of these results are doubtful; see the notes after them.", "values": {"sites": {"Hf": {"Vzz_1e21_V_per_m2": -49.8, "asymmetry": 0.03, "isotope": "177Hf", "quadrupole_coupling_size_MHz": 4060, "highest_NQR_line_MHz": 870}, "Ti": {"Vzz_1e21_V_per_m2": -13.2, "asymmetry": 0.0, "Vzz_axis": "along c (towards a neighbouring C)", "isotope": "49Ti", "quadrupole_coupling_size_MHz": 79.1, "highest_NQR_line_MHz": 16.9}, "Ag": {"Vzz_1e21_V_per_m2": -1.84, "asymmetry": 0.0}, "C": {"Vzz_1e21_V_per_m2": -0.19, "asymmetry": 0.0}}}, "structure": {"cell": {"a": 4.46, "c": 4.213}, "sites": [["Hf", "2e", 0, 0.5, 0.5], ["Ti", "1a", 0, 0, 0], ["Ag", "1c", 0.5, 0.5, 0], ["C", "1b", 0, 0, 0.5]], "relaxed_in": "r²SCAN", "starting_structure": "a calculated one from the Alexandria database"}, "ground_state": {"method": "r²SCAN", "program": "dft", "energy_above_hull_meV_per_atom": 94, "magnetic_order": "none"}, "notes_on_the_results": {"notes": ["At Hf, Ag and C, a coarser mesh of k-points may change the gradient by up to a quarter, or by 0.04 × 10²¹ V/m² where it is small."]}, "run_times": {"this_property": ["r²SCAN single point with electric field gradients, 2 runs (5 atoms): 45 s (2,178 k-points) and 72 s (4,536 k-points) on 4 vCPUs (Intel Xeon)."]}}